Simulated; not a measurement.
{"formula": "C18H16O3", "space_group": "P2_1", "property": "electric field gradients and quadrupole couplings", "method": {"name": "r²SCAN+rVV10", "program": "dft", "known_error": "In our tests on 74 crystals, 83 quadrupole couplings of various elements lay typically 10% from the measured ones, and within 25% four times in five, though small ones can be far off."}, "notes": ["The gradients are for atoms at rest. Vzz is the tensor's principal value of largest size. A coupling is the size of eQVzz/h, for the isotope's tabulated quadrupole moment Q (Stone, IAEA, INDC(NDS)-0833, 2021). A site's number counts its element's sites in the structure's order.", "Our tests had no ²H. Where water or a CH₃, NH₃ or NH₄ group turns, a measured coupling is an average, and can be far smaller.", "The remaining notes are on the crystal's structure and ground state.", "In a crystal of molecules, the gap in r²SCAN+rVV10 was typically 35 to 45% narrower than by G₀W₀ in our tests."], "values": {"sites": {"C1": {"Vzz_1e21_V_per_m2": 2.87, "asymmetry": 0.16}, "C2": {"Vzz_1e21_V_per_m2": 2.09, "asymmetry": 0.36}, "C3": {"Vzz_1e21_V_per_m2": 3.03, "asymmetry": 0.2}, "C4": {"Vzz_1e21_V_per_m2": 3.56, "asymmetry": 0.01}, "C5": {"Vzz_1e21_V_per_m2": 3.23, "asymmetry": 0.11}, "C6": {"Vzz_1e21_V_per_m2": -3.66, "asymmetry": 0.04}, "C7": {"Vzz_1e21_V_per_m2": 2.17, "asymmetry": 0.28}, "C8": {"Vzz_1e21_V_per_m2": 3.69, "asymmetry": 0.27}, "C9": {"Vzz_1e21_V_per_m2": 2.87, "asymmetry": 0.2}, "C10": {"Vzz_1e21_V_per_m2": 4.74, "asymmetry": 0.05}, "C11": {"Vzz_1e21_V_per_m2": 2.31, "asymmetry": 0.32}, "C12": {"Vzz_1e21_V_per_m2": 2.37, "asymmetry": 0.45}, "C13": {"Vzz_1e21_V_per_m2": 2.98, "asymmetry": 0.14}, "C14": {"Vzz_1e21_V_per_m2": 3.37, "asymmetry": 0.11}, "C15": {"Vzz_1e21_V_per_m2": -3.87, "asymmetry": 0.7}, "C16": {"Vzz_1e21_V_per_m2": 1.86, "asymmetry": 0.59}, "C17": {"Vzz_1e21_V_per_m2": 0.66, "asymmetry": 0.04}, "C18": {"Vzz_1e21_V_per_m2": 4.17, "asymmetry": 0.52}, "H1": {"Vzz_1e21_V_per_m2": 2.84, "asymmetry": 0.05, "isotope": "2H", "quadrupole_coupling_size_MHz": 0.196, "highest_NQR_line_MHz": 0.149}, "H2": {"Vzz_1e21_V_per_m2": 2.86, "asymmetry": 0.06, "isotope": "2H", "quadrupole_coupling_size_MHz": 0.197, "highest_NQR_line_MHz": 0.151}, "H3": {"Vzz_1e21_V_per_m2": 2.86, "asymmetry": 0.07, "isotope": "2H", "quadrupole_coupling_size_MHz": 0.198, "highest_NQR_line_MHz": 0.152}, "H4": {"Vzz_1e21_V_per_m2": 2.93, "asymmetry": 0.07, "isotope": "2H", "quadrupole_coupling_size_MHz": 0.202, "highest_NQR_line_MHz": 0.155}, "H5": {"Vzz_1e21_V_per_m2": 2.92, "asymmetry": 0.06, "isotope": "2H", "quadrupole_coupling_size_MHz": 0.202, "highest_NQR_line_MHz": 0.154}, "H6": {"Vzz_1e21_V_per_m2": 2.75, "asymmetry": 0.05, "isotope": "2H", "quadrupole_coupling_size_MHz": 0.19, "highest_NQR_line_MHz": 0.145}, "H7": {"Vzz_1e21_V_per_m2": 2.7, "asymmetry": 0.07, "isotope": "2H", "quadrupole_coupling_size_MHz": 0.186, "highest_NQR_line_MHz": 0.143}, "H8": {"Vzz_1e21_V_per_m2": 2.77, "asymmetry": 0.09, "isotope": "2H", "quadrupole_coupling_size_MHz": 0.192, "highest_NQR_line_MHz": 0.148}, "H9": {"Vzz_1e21_V_per_m2": 1.48, "asymmetry": 0.35, "isotope": "2H", "quadrupole_coupling_size_MHz": 0.102, "highest_NQR_line_MHz": 0.085}, "H10": {"Vzz_1e21_V_per_m2": 2.93, "asymmetry": 0.05, "isotope": "2H", "quadrupole_coupling_size_MHz": 0.202, "highest_NQR_line_MHz": 0.154}, "H11": {"Vzz_1e21_V_per_m2": 2.99, "asymmetry": 0.12, "isotope": "2H", "quadrupole_coupling_size_MHz": 0.206, "highest_NQR_line_MHz": 0.161}, "H12": {"Vzz_1e21_V_per_m2": 2.79, "asymmetry": 0.09, "isotope": "2H", "quadrupole_coupling_size_MHz": 0.193, "highest_NQR_line_MHz": 0.149}, "H13": {"Vzz_1e21_V_per_m2": 2.87, "asymmetry": 0.06, "isotope": "2H", "quadrupole_coupling_size_MHz": 0.199, "highest_NQR_line_MHz": 0.152}, "H14": {"Vzz_1e21_V_per_m2": 2.85, "asymmetry": 0.04, "isotope": "2H", "quadrupole_coupling_size_MHz": 0.197, "highest_NQR_line_MHz": 0.15}, "H15": {"Vzz_1e21_V_per_m2": 2.86, "asymmetry": 0.09, "isotope": "2H", "quadrupole_coupling_size_MHz": 0.197, "highest_NQR_line_MHz": 0.152}, "H16": {"Vzz_1e21_V_per_m2": 2.7, "asymmetry": 0.08, "isotope": "2H", "quadrupole_coupling_size_MHz": 0.186, "highest_NQR_line_MHz": 0.144}, "O1": {"Vzz_1e21_V_per_m2": 17.0, "asymmetry": 0.62, "Vzz_axis": "at 31° to its shortest bond (to C)", "isotope": "17O", "quadrupole_coupling_size_MHz": 10.5, "highest_NQR_line_MHz": 2.96}, "O2": {"Vzz_1e21_V_per_m2": 12.2, "asymmetry": 0.2, "Vzz_axis": "at 60° to the line to its nearest atom, an H", "isotope": "17O", "quadrupole_coupling_size_MHz": 7.55, "highest_NQR_line_MHz": 2.25}, "O3": {"Vzz_1e21_V_per_m2": -13.0, "asymmetry": 0.5, "Vzz_axis": "at 86° to its shortest bond (to C)", "isotope": "17O", "quadrupole_coupling_size_MHz": 8.03, "highest_NQR_line_MHz": 2.31}}}, "structure": {"cell": {"a": 3.865, "b": 9.669, "c": 17.703, "beta": 92.15}, "sites": [["C", "2a", 0.0045, 0, 0.0735], ["C", "2a", 0.0144, 0.0466, 0.3561], ["C", "2a", 0.0497, 0.0296, 0.4334], ["C", "2a", 0.0727, 0.969, 0.9989], ["C", "2a", 0.1252, 0.9141, 0.1315], ["C", "2a", 0.1491, 0.165, 0.3224], ["C", "2a", 0.2183, 0.1289, 0.4797], ["C", "2a", 0.2419, 0.106, 0.5603], ["C", "2a", 0.2637, 0.8515, 0.9826], ["C", "2a", 0.2601, 0.2869, 0.209], ["C", "2a", 0.321, 0.265, 0.367], ["C", "2a", 0.3136, 0.7949, 0.1153], ["C", "2a", 0.3537, 0.246, 0.4444], ["C", "2a", 0.3808, 0.7644, 0.0401], ["C", "2a", 0.4008, 0.1543, 0.6925], ["C", "2a", 0.3957, 0.1884, 0.6134], ["C", "2a", 0.4538, 0.7411, 0.2527], ["C", "2a", 0.4545, 0.7022, 0.1752], ["H", "2a", 0.0212, 0.5353, 0.0468], ["H", "2a", 0.057, 0.4381, 0.5406], ["H", "2a", 0.1217, 0.4709, 0.6791], ["H", "2a", 0.0666, 0.9402, 0.189], ["H", "2a", 0.1494, 0.5899, 0.9133], ["H", "2a", 0.1184, 0.0123, 0.58], ["H", "2a", 0.1645, 0.3861, 0.2289], ["H", "2a", 0.1917, 0.2739, 0.1493], ["H", "2a", 0.2963, 0.0356, 0.7711], ["H", "2a", 0.3259, 0.8303, 0.9245], ["H", "2a", 0.3441, 0.8381, 0.2703], ["H", "2a", 0.431, 0.3562, 0.3417], ["H", "2a", 0.4917, 0.3237, 0.4779], ["H", "2a", 0.4673, 0.1735, 0.972], ["H", "2a", 0.4756, 0.7841, 0.401], ["H", "2a", 0.4592, 0.7821, 0.7819], ["O", "2a", 0.1002, 0.1742, 0.2467], ["O", "2a", 0.2597, 0.0356, 0.7123], ["O", "2a", 0.4153, 0.0872, 0.8439]], "relaxed_in": "r²SCAN+rVV10", "starting_structure": "a measured one from the Crystallography Open Database"}, "ground_state": {"method": "r²SCAN+rVV10", "program": "dft", "energy_above_hull_meV_per_atom": 197, "magnetic_order": "none"}, "notes_on_the_results": {"notes": ["By Löwdin's projections, O1's p orbital along the axis of Vzz holds 1.25 electrons, and the two across it 1.72 each on average; O2's p orbital along the axis of Vzz holds 1.38 electrons, and the two across it 1.72 each on average; O3's p orbital along the axis of Vzz holds 1.79 electrons, and the two across it 1.50 each on average. These counts move charge from anions to cations, so they compare only between sites with like neighbours, and to about 0.03 electron. In our tests such counts followed large changes of a gradient, but not always those of about 10%.", "The remaining notes are on the crystal's structure and ground state.", "Its volume ends 5% smaller than in the measured structure from which it began. The calculation leaves out thermal and zero-point expansion."]}, "run_times": {"this_property": ["r²SCAN+rVV10 single point with electric field gradients (74 atoms, 60 k-points): 38 s on 16 vCPUs (Intel Xeon).", "r²SCAN+rVV10 single point (74 atoms, 60 k-points): 47 s on 16 vCPUs (Intel Xeon).", "Together these used 23 vCPU-minutes."]}}